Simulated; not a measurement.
{"material": "amorphous Zn₇₉Ga₂₁ oxide", "nominal_atomic_percent": {"Ga": 9.98, "O": 52.49, "Zn": 37.53}, "how_its_cells_were_made": "The learned potential PET-MAD-S 1.6 cooled 6 melts of about 100 atoms (starting temperature 2700 to 3100 K) at 59 to 68 K/ps, with its pressure corrected to DFT's, to 45% of their starting temperature, and then to 300 K in a few ps. VASP, in r²SCAN+rVV10 without spin, then relaxed each glass's atoms and volume at 0 K. Springs kept the hot anions from pairing. So fast a quench leaves more disorder than a real glass has, and the composition may really crystallise or unmix.", "cell": "Number 3 of 6. One cell's values scatter about the glass's.", "atoms_in_the_cell": {"Ga": 10, "O": 53, "Zn": 38}, "structure": {"method": "A learned potential's quench, last relaxed in r²SCAN+rVV10 by our DFT code.", "cubic_cell_side_angstrom": 10.712, "positions_angstrom": {"Ga": [[7.43, 4.93, 3.57], [2.47, 1.57, 7.69], [1.91, 3.84, 9.82], [1.47, 7.49, 8.16], [9.98, 5.53, 9.42], [2.35, 4.72, 1.64], [7.25, 7.62, 1.83], [1.75, 10.22, 10.35], [6.28, 0.99, 0.75], [8.33, 10.4, 6.16]], "O": [[9.21, 1.19, 5.65], [3.25, 6.89, 4.39], [8.5, 8.97, 2.07], [9.14, 9.9, 9.84], [2.1, 3.03, 0.82], [10.2, 6.5, 0.22], [7.99, 1.58, 0.36], [7.71, 9.42, 4.72], [1.45, 8.48, 9.73], [10.48, 6.65, 8.01], [8.31, 6.3, 2.68], [8.98, 3.93, 6.75], [1.35, 2.56, 6.58], [5.04, 2.33, 0.46], [2.32, 5.53, 10.6], [9.31, 0.93, 2.69], [6.31, 2.35, 5.37], [5.18, 4.94, 10.11], [6.3, 10.27, 10.26], [4.49, 8.05, 9.03], [0.26, 3.96, 9.08], [6.19, 5.05, 7.53], [3.73, 2.09, 3.18], [0.7, 0.05, 1.11], [4.0, 5.25, 2.23], [9.87, 9.58, 6.88], [3.62, 3.88, 5.5], [6.69, 3.63, 2.46], [7.44, 7.58, 8.3], [6.1, 5.37, 4.71], [5.7, 7.96, 2.79], [9.92, 3.44, 1.17], [3.7, 0.97, 6.5], [3.12, 3.03, 8.72], [8.34, 4.69, 9.57], [5.36, 7.91, 6.18], [0.96, 2.47, 3.59], [6.18, 0.6, 2.54], [2.7, 6.09, 7.77], [2.28, 8.15, 1.84], [6.32, 2.22, 8.35], [0.8, 5.33, 5.43], [0.94, 5.39, 2.61], [1.46, 10.68, 4.36], [1.41, 0.54, 8.83], [1.96, 8.5, 6.75], [0.2, 8.28, 4.0], [8.57, 6.91, 5.66], [9.27, 1.68, 8.59], [6.89, 10.43, 7.33], [8.93, 3.88, 3.91], [3.39, 10.63, 0.32], [6.79, 7.29, 0.16]], "Zn": [[9.04, 7.92, 3.98], [0.55, 2.04, 1.73], [5.56, 2.14, 3.58], [5.38, 3.94, 6.2], [3.88, 7.42, 2.55], [9.24, 2.88, 10.15], [8.4, 2.6, 2.15], [10.53, 1.03, 4.25], [7.56, 0.72, 9.06], [1.35, 6.74, 4.08], [9.83, 5.33, 1.7], [1.22, 7.26, 0.54], [7.74, 8.68, 9.99], [8.19, 2.78, 5.35], [4.58, 9.37, 10.31], [5.36, 4.21, 1.18], [6.76, 6.44, 6.33], [3.49, 7.44, 6.25], [2.62, 1.8, 4.73], [10.29, 10.68, 8.5], [3.47, 1.53, 1.41], [3.92, 6.21, 9.37], [7.78, 10.49, 3.11], [10.35, 2.68, 7.35], [0.21, 4.09, 4.07], [1.32, 9.56, 2.76], [5.88, 8.75, 7.86], [5.55, 1.17, 6.82], [5.99, 8.5, 4.54], [0.78, 9.37, 5.6], [6.75, 5.96, 9.43], [9.4, 10.51, 0.96], [9.82, 5.56, 6.23], [9.07, 7.9, 7.38], [2.17, 4.49, 6.61], [4.14, 5.14, 4.17], [7.55, 3.69, 8.03], [4.96, 3.12, 9.35]]}}, "density": {"method": "The volume that VASP's r²SCAN+rVV10 gave after the learned potential's quench.", "known_error": "It was 4% from the measured density (root mean square) in 45 oxide glasses and dense films.", "g_per_cm3": 5.44}, "thermal_conductivity": {"method": "Calculated by the harmonic theory of Allen and Feldman, in r²SCAN+rVV10 without spin, by our plane-wave PAW DFT code. That relaxed the cell's atoms again at its volume, to 0.003 eV/Å, and found its force constants by perturbation theory, at 500 eV and Γ. They were interpolated to 4×4×4 wavevectors, with the long-ranged forces of the Born charges. A mode's diffusivity sums its couplings to the others by the heat flux, and we gave that sum's delta function a Gaussian's standard deviation of 0.89 meV, which is four spacings of the lower half of the modes. The modes have Bose–Einstein statistics, and the structure is frozen at every temperature. Anharmonicity, the long free paths of sound waves, any electrons' heat and a film's interfaces are left out.", "known_error": "It usually reads low, and it failed its check on films. For about 55 bulk oxide glasses at room temperature, it gave a median 0.8 of the measured value, and 0.65 to 1.1 for eight in ten. About a quarter of those were measured as diffusivities, which we multiplied by our own heat capacities. For 19 oxide and nitride films the median was 0.8 too, but that range was 0.5 to 1.6, and it predicted the changes between one laboratory's films no better than assuming none. In–Zn and In–Ga–Zn oxides read 0.45 to 0.75, and no oxide of Hf or Zr could be checked. Other temperatures are nearly unchecked, and the cold values can be much lower still, as Si₃N₄'s was at 100 K.", "cautions": ["Some of these results are doubtful; see the notes after them."], "at_300_k_w_per_m_k": 0.786, "along_x_y_and_z_at_300_k_w_per_m_k": [0.786, 0.748, 0.823], "by_temperature_w_per_m_k": {"100 K": 0.5, "150 K": 0.622, "200 K": 0.699, "250 K": 0.751, "300 K": 0.786, "400 K": 0.828, "500 K": 0.851, "600 K": 0.864}, "notes_on_the_results": {"cautions": ["In this cell, the Bragg reflections are near or over our limit for a glass, so there may be some crystalline order."]}}, "dielectric_response": {"method": "Perturbation theory in r²SCAN+rVV10 by our DFT code, on a shifted 2×2×2 mesh, with the ions' part from the harmonic modes at Γ. One soft mode can dominate that part in a cell.", "known_error": "These weren't themselves checked against measurements. In 356 oxide cells both constants were a median 2% above those of a method in VASP, whose static constant erred by about 25% against measured oxides. That one was 1.6 to 1.8 times too high for five of nine films with much La or Zr, and only 0.4 to 0.6 of the four highest measured constants, those of Nb₂O₅, SrTa₂O₆, LaLuO₃ and a bismuth borate.", "electronic_dielectric_constant": 4.03, "static_dielectric_constant": 12.4, "mean_born_charges_e": {"Ga": 2.77, "O": -2.02, "Zn": 2.09}}, "run_times": ["r²SCAN+rVV10 relaxation, perturbation theory with a field and Allen–Feldman sums in our DFT code (101 atoms): 655 s on 16 vCPUs (AMD EPYC)."]}